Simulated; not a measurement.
{"formula": "Ta8Cr", "space_group": "I4/mmm", "property": "relaxed structure and formation energy", "method": {"name": "r²SCAN", "program": "dft", "known_error": "On magnetic metals in our tests, it missed measured formation enthalpies by 0.08 eV per atom and volumes by 2% on average. Its competing phases and elements may have used any of our builds. Put on one zero, their energies agreed within 0.13 meV per atom in nine of ten, but about one magnetic run in fifty ended in another state."}, "notes": ["A learned potential took the relaxation's first steps, and DFT finished it. No distortion of lower symmetry was looked for, except any that an order of spins or orbitals brings, so the crystal may be unstable against one.", "The values with spin–orbit coupling rest on a further run, with no atom moved and the spins started along c. All the others leave it out.", "The hull is built from a list of measured and predicted phases of these elements, in the same method. Most of those were relaxed by a learned potential and then loosely by DFT, which in a few left the potential's cell as it was.", "In our tests the cohesive energies of 22 transition metals missed by 0.4 eV per atom on average, and a compound carries its elements' errors in proportion.", "The states at the Fermi level are averaged over about 0.1 eV.", "A label such as Ta1 counts that element's sites, in the structure's order.", "The formation energy is relative to bcc Ta and antiferromagnetic bcc Cr.", "Our list of phases has no other structure of this formula, so none was compared.", "r²SCAN puts the magnetic metals Cr, Fe and Co too low in energy beside many of their compounds, so one that has been made can seem unstable, most of all where that element is among its competing phases. In our tests, the formation energies of CoSb, Co₂P, Zr₂Co, HfCo₂, FeGe, FeSi and Cr₃Si lay about 0.1 to 0.2 eV per atom above measured ones, but those of Pt's alloys with Cr or Fe (CrPt₃, FePt, FePt₃ and Fe₃Pt) lay about as far below.", "r²SCAN can give a metal moments that are too large, or that the real one lacks, and can choose the wrong order."], "caution": "Some of these results are doubtful; see the notes after them.", "values": {"formation_energy_eV_per_atom": 0.053, "energy_above_hull_meV_per_atom": 62, "cohesive_energy_eV_per_atom": 7.41, "band_gap_eV": 0.0, "states_at_fermi_level_per_eV_per_atom": 1.12, "unenhanced_sommerfeld_coefficient_mJ_per_K2_per_mol_of_atoms": 2.63, "density_g_per_cm3": 15.85, "volume_Å3_per_atom": 17.46, "magnetic_order": "antiferromagnetic", "kind_of_order_is_decided_in_this_method": true, "net_moment_μB_per_formula_unit": 0.0, "formation_energy_with_spin_orbit_eV_per_atom": 0.05, "band_gap_with_spin_orbit_eV": 0.0, "states_at_fermi_level_with_spin_orbit_per_eV_per_atom": 1.14, "dimensions_of_bonding": 3, "is_polar": false, "nearest_neighbours_Å": {"Ta–Cr": 2.78, "Ta–Ta": 2.82}, "neighbours": {"Ta1": "2 Cr at 2.78 Å and 12 Ta at 2.82 to 3.31 Å", "Ta2": "13 Ta (8 at 2.82 to 2.85 and 5 at 3.28 to 3.31 Å) and 1 Cr at 3.25 Å", "Cr": "12 Ta (8 at 2.78 and 4 at 3.25 Å)"}, "shortest_distances_of_other_pairs_Å": {"Cr–Cr": 3.28}, "lowest_mixture_of_other_formulas": [{"formula": "Ta", "space_group": "P-42_1m", "share_of_atoms": 0.889, "formation_energy_eV_per_atom": -0.01, "lies_below_the_elements_reference": true, "structure_is_from": "the Materials Project"}, {"formula": "Cr", "share_of_atoms": 0.111}], "energy_above_that_mixture_meV_per_atom": 62}, "structure": {"cell": {"a": 9.789, "c": 3.28}, "sites": [["Ta", "8h", 0.3377, 0.3377, 0], ["Ta", "8i", 0.3318, 0, 0], ["Cr", "2a", 0, 0, 0]], "relaxed_in": "r²SCAN", "before_relaxation": {"source": "a calculated one from the Alexandria database", "space_group": "I4/mmm", "cell": {"a": 9.841, "c": 3.265}, "sites": [["Ta", "8h", 0.3406, 0.3406, 0], ["Ta", "8i", 0.3325, 0, 0], ["Cr", "2a", 0, 0, 0]]}}, "notes_on_the_results": {"notes": ["The relaxed crystal is itself among the listed phases, one from Alexandria.", "In its magnetic order, a distortion shifts atoms by up to 0.04 Å, which is averaged out in the structure that is given."]}, "run_times": {"relaxation_and_ground_state": ["The learned potential PET-OMat, first guess at the structure, which DFT may not use (9 atoms): 13 s on 4 vCPUs (AMD EPYC).", "r²SCAN single point, 17 runs: from 5 s (9 atoms, 375 k-points, light settings) to 1.7 min (36 atoms, 80 k-points, spin-polarised, light settings) on 4 vCPUs, summing to 8.6 min.", "r²SCAN single point, 4 runs (spin-polarised): from 24 s (18 atoms, 160 k-points, light settings) to 95 s (36 atoms, 192 k-points) on 16 vCPUs, summing to 4.1 min.", "r²SCAN single point (36 atoms, 80 k-points, spin-polarised, light settings): 4 s on one H100 GPU.", "r²SCAN relaxation, 4 runs (9 atoms, 375 k-points): from 19 s (5 steps) to 88 s (spin-polarised, 7 steps) on 4 vCPUs (Intel Xeon), summing to 2.7 min.", "r²SCAN relaxation, 3 runs (spin-polarised): from 38 s (18 atoms, 120 k-points, 8 steps) to 77 s (36 atoms, 60 k-points, 7 steps) on 16 vCPUs (AMD EPYC), summing to 2.9 min.", "r²SCAN relaxation (36 atoms, 192 k-points, spin-polarised, 4 steps): 7 s on one H100 GPU.", "r²SCAN single point with band energies (36 atoms, 192 k-points, bands at 131 k-points, spin-polarised): 2.5 min on 16 vCPUs (AMD EPYC).", "r²SCAN single point with density of states (36 atoms, 36 k-points, 288-point k-mesh for the density of states, spin-polarised): 5 s on one H100 GPU.", "r²SCAN+SOC single point with density of states (36 atoms, 36 k-points, 288-point k-mesh for the density of states): 59 min on 16 vCPUs (AMD EPYC).", "Together these used 19 vCPU-hours and 16 s of an H100."]}}